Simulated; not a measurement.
{"formula": "C8H16N2O3", "space_group": "P-1", "property": "relaxed structure and formation energy", "method": {"name": "r²SCAN+rVV10", "program": "dft", "known_error": "On molecular and organic crystals with hydrogen in our tests, none with a Hubbard U, it put 14 formation energies 0.1 eV per atom below their measured enthalpies, and made volumes 5% too small, on average. Its competing phases and elements may have used any of our builds. Put on one zero, their energies agreed within 0.13 meV per atom in nine of ten, but about one magnetic run in fifty ended in another state."}, "notes": ["The hull is built from a list of measured and predicted phases of these elements, in the same method. Most of those were relaxed by a learned potential and then loosely by DFT, which in a few left the potential's cell as it was.", "The formation energy leaves out zero-point energy, which matters with so much hydrogen, and in our tests those of compounds rich in N–H bonds lay 0.06 to 0.19 eV per atom below their measured enthalpies.", "The cohesive energy is relative to free atoms, and not to free molecules.", "An organic compound can lie far above the hull and still keep, since its bonds change only over high barriers.", "The groups are judged by their atoms' distances, and leave out bonds to metals.", "A label such as C1 counts that element's sites, in the structure's order.", "The formation energy is relative to graphite, H₂ molecules, O₂ molecules and N₂ molecules.", "Our list of phases has no other structure of this formula, so none was compared.", "In a crystal of molecules, the gap in r²SCAN+rVV10 was typically 35 to 45% narrower than by G₀W₀ in our tests."], "caution": "Some of these results are doubtful; see the notes after them.", "structure": {"cell": {"a": 6.742, "b": 7.725, "c": 9.35, "alpha": 86.58, "beta": 79.83, "gamma": 72.39}, "sites": [["C", "2i", 0.0189, 0.0918, 0.2624], ["C", "2i", 0.1285, 1.014, 0.7657], ["C", "2i", 0.1461, 0.6225, 0.6044], ["C", "2i", 0.1901, 0.615, 0.8484], ["C", "2i", 0.2237, 0.0459, 0.1525], ["C", "2i", 0.2544, 0.4179, 0.7984], ["C", "2i", 0.2799, 0.4326, 0.6327], ["C", "2i", 0.3292, 0.972, 0.6536], ["H", "2i", 0.0637, 0.0518, 0.3696], ["H", "2i", 0.042, 0.1576, 0.7615], ["H", "2i", 0.0818, 0.64, 0.9517], ["H", "2i", 0.1654, 0.9844, 0.8756], ["H", "2i", 0.1269, 0.3601, 0.8398], ["H", "2i", 0.2034, 0.5788, 0.3181], ["H", "2i", 0.2282, 0.3349, 0.581], ["H", "2i", 0.2546, 0.3038, 0.1593], ["H", "2i", 0.2715, 0.6521, 0.1678], ["H", "2i", 0.2921, 1.0066, 0.5444], ["H", "2i", 0.3275, 0.6584, 0.858], ["H", "2i", 0.3972, 0.3356, 0.8362], ["H", "2i", 0.4207, 0.8286, 0.6545], ["H", "2i", 0.4309, 0.0504, 0.6748], ["H", "2i", 0.4438, 0.4191, 0.5835], ["H", "2i", 0.4513, 0.1493, 0.0431], ["O", "2i", 0.0987, 0.6873, 0.4866], ["O", "2i", 0.2565, 0.5409, 0.2166], ["O", "2i", 0.302, 0.8893, 0.1026], ["N", "2i", 0.086, 0.715, 0.7306], ["N", "2i", 0.3129, 0.1772, 0.1153]], "relaxed_in": "r²SCAN+rVV10", "before_relaxation": {"source": "a measured one from the Crystallography Open Database", "space_group": "P-1", "cell": {"a": 7.201, "b": 7.964, "c": 9.547, "alpha": 85.29, "beta": 76.03, "gamma": 70.02}, "sites": [["C", "2i", 0.0171, 0.1003, 0.2615], ["C", "2i", 0.1187, 0.9953, 0.7707], ["C", "2i", 0.1423, 0.6213, 0.5986], ["C", "2i", 0.1802, 0.6003, 0.8372], ["C", "2i", 0.2218, 0.0525, 0.152], ["C", "2i", 0.2538, 0.4102, 0.7809], ["C", "2i", 0.2691, 0.4309, 0.6192], ["C", "2i", 0.3161, 0.9582, 0.656], ["H", "2i", 0.0459, 0.0572, 0.3557], ["H", "2i", 0.0464, 0.1229, 0.7759], ["H", "2i", 0.0826, 0.6134, 0.929], ["H", "2i", 0.1497, 0.9566, 0.8639], ["H", "2i", 0.1581, 0.3494, 0.8247], ["H", "2i", 0.213, 0.587, 0.297], ["H", "2i", 0.217, 0.3487, 0.5849], ["H", "2i", 0.256, 0.283, 0.1607], ["H", "2i", 0.281, 0.641, 0.165], ["H", "2i", 0.2861, 0.9954, 0.5634], ["H", "2i", 0.2926, 0.6345, 0.8488], ["H", "2i", 0.385, 0.343, 0.801], ["H", "2i", 0.3912, 0.8326, 0.6537], ["H", "2i", 0.3954, 0.0233, 0.6786], ["H", "2i", 0.409, 0.4082, 0.5675], ["H", "2i", 0.426, 0.15, 0.0516], ["O", "2i", 0.0976, 0.6904, 0.4863], ["O", "2i", 0.2579, 0.5442, 0.2097], ["O", "2i", 0.3019, 0.9008, 0.0998], ["N", "2i", 0.0853, 0.7078, 0.725], ["N", "2i", 0.308, 0.1777, 0.1195]]}}, "values": {"formation_energy_eV_per_atom": -0.392, "energy_above_hull_meV_per_atom": 88, "cohesive_energy_eV_per_atom": 4.43, "band_gap_eV": 5.01, "gap_is_direct": false, "least_direct_gap_eV": 5.05, "density_g_per_cm3": 1.37, "volume_Å3_per_atom": 7.88, "magnetic_order": "none", "covalent_groups_of_non_metals_per_formula_unit": {"C8H14N2O2": 1, "H2O": 1}, "dimensions_of_bonding": 0, "is_polar": false, "nearest_neighbours_Å": {"H–O": 0.97, "H–N": 1.02, "C–H": 1.09, "C–O": 1.24, "C–N": 1.33}, "neighbours": {"C1": "1 H at 1.10 Å, 1 N at 1.45 Å and 2 C at 1.53 Å", "C2, C6 and C7": "2 H at 1.09 to 1.10 Å (107 to 109° apart) and 2 C at 1.51 to 1.53 Å (C–C–C 104 to 112°)", "C3 and C5": "1 O at 1.24 to 1.25 Å, 1 N at 1.33 to 1.35 Å and 1 C at 1.51 to 1.53 Å", "C4": "2 H at 1.09 and 1.10 Å (108° apart), 1 N at 1.46 Å and 1 C at 1.53 Å (N–C–C 103°)", "C8": "3 H at 1.09 Å and 1 C at 1.52 Å", "H1, H2, H3, H4, H5, H7, H10, H11, H12, H13, H14 and H15": "1 C at 1.09 to 1.10 Å", "H6 and H9": "1 O at 0.97 to 0.98 Å, facing 1 O at 1.76 to 1.95 Å (O–H···O 169 to 170°)", "H8 and H16": "1 N at 1.02 Å, facing 1 O at 1.91 to 1.94 Å (N–H···O 158 to 175°)", "O1 and O3": "1 C at 1.24 to 1.25 Å", "O2": "2 H at 0.97 and 0.98 Å (103° apart)", "N1": "3 C (1 at 1.35, 1 at 1.45 and 1 at 1.46 Å)", "N2": "2 H at 1.02 Å (118° apart) and 1 C at 1.33 Å"}, "lowest_mixture_of_other_formulas": [{"formula": "NH3·H2O", "space_group": "Pbca", "share_of_atoms": 0.483, "formation_energy_eV_per_atom": -0.675}, {"formula": "C", "share_of_atoms": 0.241}, {"formula": "CH4", "space_group": "I-43m", "share_of_atoms": 0.172, "formation_energy_eV_per_atom": -0.258, "structure_is_from": "the Materials Project"}, {"formula": "H2O", "space_group": "R-3", "share_of_atoms": 0.103, "formation_energy_eV_per_atom": -1.067, "structure_is_from": "the Materials Project"}], "energy_above_that_mixture_meV_per_atom": 88}, "measured": ["Measured at an unlisted temperature: a = 7.201 Å, b = 7.964 Å, c = 9.547 Å, α = 85.29°, β = 76.03° and γ = 70.02° (Herman et al., Acta Crystallographica B, 2013; COD 2105494). The relaxed volume is 8.5% smaller. In the measured cell, the relaxed fractional coordinates put every atom but H within 0.21 Å of its measured place, and every H within 0.40 Å. A measured place of H is often rough, above all where it was found with X-rays, which hardly see H and put it too near the atom that it is bonded to."], "notes_on_the_results": {"notes": ["DFT reaches this structure both by itself and after a learned potential has taken the relaxation's first steps. No distortion of lower symmetry was looked for, except any that an order of spins or orbitals brings, so the crystal may be unstable against one.", "Its volume ends 9% smaller and its cell's a ends 6% shorter than in the measured structure from which it began. The calculation leaves out thermal and zero-point expansion.", "The strongest bonds, judged by their lengths, form separate C₈H₁₄O₂N₂ and H₂O groups, and the shortest contact between those is H–O at 1.76 Å. Between atoms other than H it is O–O at 2.73 Å.", "No moments survive from a start with parallel spins.", "The band gap is indirect, from a point near k = (0.2, 0.04, 0.23) to the zone-boundary point k = (0, 0, 0.5). At their nearest, the two edges' k-points lie 0.29 Å⁻¹ apart. The least direct gap lies at the zone-boundary point k = (0, 0, 0.5). Here k is in the reciprocal axes of the conventional cell."]}, "run_times": {"relaxation_and_ground_state": ["The learned potential PET-MAD, first guess at the structure, which DFT may not use (58 atoms): 37 s on 4 vCPUs (AMD EPYC).", "r²SCAN+rVV10 single point, 2 runs (58 atoms, 24 k-points, spin-polarised): 9 to 14 s each on 16 vCPUs (AMD EPYC).", "r²SCAN+rVV10 relaxation, 5 runs (58 atoms): from 9 s (24 k-points, 2 steps) to 37 s (24 k-points, 17 steps) on 16 vCPUs (AMD EPYC), summing to 1.8 min.", "r²SCAN+rVV10 single point with band energies, 3 runs (58 atoms, 24 k-points): from 10 s (bands at 15 k-points) to 17 s (bands at 94 k-points) on 16 vCPUs (AMD EPYC), summing to 39 s.", "Together these used 47 vCPU-minutes."]}}